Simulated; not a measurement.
{"formula": "FeNi12Ga3", "space_group": "P4/mmm", "property": "plasma frequency and Fermi velocity", "method": {"name": "r²SCAN", "program": "The DFT code and BoltzTraP2 26.3.1", "known_error": "In our tests on 28 metals, its plasma frequencies missed the measured ones by 13% in the median and were mostly too high, most of all in the magnets Fe and FeSn, at 1.7 and 2.6 times the measured."}, "notes": ["BoltzTraP2 interpolated the bands from 1890 irreducible k-points. The sums over the Fermi surface are at 300 K, without spin–orbit coupling. The plasma frequency is Drude's, unscreened. All electrons are taken to have one mean free path λ, which isn't calculated. Correlations that make electrons heavier are left out.", "These are the figures of the magnetic order that is given, and can change much with that order.", "The remaining notes are on the crystal's structure and ground state.", "r²SCAN can give a metal moments that are too large, or that the real one lacks, and can choose the wrong order."], "values": {"plasma_frequency_eV": 3.78, "rms_fermi_velocity_1e5_m_per_s": 3.55, "resistivity_times_mean_free_path_1e-16_ohm_m2": 14.3, "lowest_plasma_frequency_eV": 3.19, "highest_plasma_frequency_eV": 4.04, "resistivity_times_mean_free_path_along_best_axis_1e-16_ohm_m2": 12.6, "resistivity_times_mean_free_path_along_worst_axis_1e-16_ohm_m2": 19.8, "spin_polarisation_of_current_percent": 39}, "structure": {"cell": {"a": 3.536, "c": 14.112}, "sites": [["Fe", "1a", 0, 0, 0], ["Ni", "1c", 0.5, 0.5, 0], ["Ni", "1d", 0.5, 0.5, 0.5], ["Ni", "2h", 0.5, 0.5, 0.249], ["Ni", "4i", 0, 0.5, 0.1223], ["Ni", "4i", 0, 0.5, 0.3743], ["Ga", "1b", 0, 0, 0.5], ["Ga", "2g", 0, 0, 0.2495]], "relaxed_in": "r²SCAN", "starting_structure": "a calculated one from the Alexandria database"}, "ground_state": {"method": "r²SCAN", "program": "dft", "energy_above_hull_meV_per_atom": 0, "magnetic_order": "ferromagnetic"}, "notes_on_the_results": {"notes": ["The plasma frequency is 4.04 eV in the ab plane and 3.19 along c, with a root mean square of 3.78.", "The resistivity times λ is 12.6 × 10⁻¹⁶ Ω m² in the ab plane and 19.8 along c, with a harmonic mean of 14.3.", "The mean plasma frequency is 3.15 eV for the majority spin and 2.08 eV for the minority spin, which add in squares. In these sums the two spins have 0.12 and 0.36 states per eV and atom, with root-mean-square velocities of 5.86 and 2.26 × 10⁵ m/s. With one relaxation time, the current's spin polarisation is 39%, in favour of the majority spin."]}, "run_times": {"this_property": ["r²SCAN single point with band energies, 22 runs (16 atoms, 1,176 k-points, spin-polarised): from 42 s (bands at 57 k-points) to 3.9 min (bands at 270 k-points) on 16 vCPUs, summing to 28 min.", "BoltzTraP2, band interpolation and Boltzmann transport, 5 runs (16 atoms, 30 bands): from 8 s (57 irreducible k-points) to 37 s (1,890 irreducible k-points) on 4 vCPUs (AMD EPYC), summing to 86 s.", "Together these used 7.7 vCPU-hours."]}}